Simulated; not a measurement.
{"material": "amorphous SiO₂/largely crystalline HfO₂ with an oxide layer of 50% Ga and 50% Zr", "family": "dipole layers between amorphous silica and largely crystalline hafnia", "design": {"dopant": "Zr", "codopant": "Ga", "share": 50}, "added_cations_1e14_per_cm2": {"Ga": 3.63, "Zr": 3.63}, "method": "Learned potentials made this structure. NEP89 quenched the two films, and PET-MAD relaxed them, and then, with every mass set to 25 u, melted the middle of the stack at 5000 K, held it at 3200 K for 4.5 ps, cooled it to 1400 K in 9 ps and then to 100 K, and relaxed it. r²SCAN at 500 eV (PAW, Γ point, dipole correction) then relaxed it for up to 12 steps, towards 0.12 eV/Å. Atoms tagged 0 stayed where the potentials put them, and those tagged 2 moved as one body. The undoped stacks' and crystalline oxides' values were calculated beforehand in the DFT code, with the same PAW files. A threshold shift is the vacuum step of a blank, which is the same stack with a layer of HfO₂, less this stack's.", "check_against_measurements": "This method missed its check: for six elements, differences between mean shifts were 0.32 V off, where 0.25 was allowed and predicting no change gives 0.44. That supports a large change's direction, and not its size. The other quantities are unchecked. No measured shift was compared for Ga. No measured shift was compared for Zr.", "limits": "There is no silicon channel, gate metal or fixed charge, and the layer was put at the interface by hand. The potentials have no explicit long-range electrostatics. PET-MAD's energies favour large dipoles more than r²SCAN's do, so it probably exaggerates differences between layers. The slab's free faces can set its gap. The melt's height is fixed by an assumed volume for each oxide, which the added thickness mostly repeats.", "note": "This is one small glass. Its step scatters from glass to glass by 0.6 to 1.2 V, depending on the layer, so only the mean of many is a prediction. A state's shares are as the DFT code divides it among the atoms, and another division would give other shares.", "zero_of_the_shifts": "The blank only adds HfO₂ to HfO₂, which should shift nothing, yet its vacuum step lies 0.26 ± 0.05 V from that of the stack with no layer, for an unknown cause. So the zero of these shifts is unsure by about that much, and those from the blank were mostly more negative than the measured ones.", "threshold_shift_of_all_cells_V": {"mean": 0.006, "standard_error": 0.062, "cells": 125, "mean_from_the_stack_with_no_layer": 0.278}, "r2SCAN": {"vacuum_step_hafnia_less_silica_eV": -1.863, "slab_gap_eV": 4.122, "highest_filled_state_shares": {"Si": 0.03, "O": 0.95, "Hf": 0.01, "Ga": 0.01, "Zr": 0.0}, "lowest_empty_state_shares": {"Si": 0.0, "O": 0.39, "Hf": 0.56, "Ga": 0.0, "Zr": 0.05}, "threshold_shift_V": 0.247, "largest_force_left_eV_per_angstrom": 0.065, "dopants": {"Ga": {"effective_coordination_number": 4.24, "oxygen_bond_angstrom": 1.877, "share_of_its_oxygens_on_Si": 0.53, "share_of_its_oxygens_on_Hf": 0.47}, "Zr": {"effective_coordination_number": 4.97, "oxygen_bond_angstrom": 2.067, "share_of_its_oxygens_on_Si": 0.33, "share_of_its_oxygens_on_Hf": 0.56}}, "Si_O_Si_bridges": 40, "oxygens_on_one_Si": 16, "O_O_bonds": 0}, "structure_from_the_learned_potentials": {"cell_angstrom": [10.5, 10.5, 29.0], "elements": "Si O Si O O O O O O Si O O O O Si Si O Si O Si O O O O Si O Si Si O O Si O O Si Si Si O O O Si O Si O O O Si Si Si Si O O O O O O O O O O O Si Si O O Si O O Si O O O O Hf O O O O O O O O O O O Hf Hf Hf O Hf O O O O O Hf Hf O O Hf O Hf O O O Hf O O O O Hf Hf O O Hf O O O O Hf Hf O O Hf Hf O O Hf O O Hf O O O Hf Hf O O O Hf O Hf O Hf O Ga O O O O O Zr Ga O Zr O Ga O O Ga O O O O O Zr Zr", "tags": "1110101011001010111000011000011000001001101011011110011011100010000111001111212221121112122211122121222212112221222121112112111221111221122122221111111111111111111111", "positions_angstrom": [[3.291, 8.827, 11.965], [10.378, 0.985, 10.301], [1.287, 6.871, 13.068], [9.895, 1.526, 6.26], [5.342, 1.287, 14.633], [2.95, 8.216, 5.537], [4.528, 7.94, 12.652], [3.954, 6.67, 8.962], [7.57, 4.016, 10.37], [10.003, 3.222, 13.728], [7.539, 0.433, 5.491], [5.524, 9.154, 5.462], [0.153, 6.587, 11.97], [8.316, 4.594, 7.903], [7.761, 9.476, 11.641], [4.426, 3.384, 8.785], [3.251, 8.829, 10.342], [8.385, 5.052, 9.396], [1.964, 2.599, 10.501], [0.412, 2.685, 6.802], [1.203, 8.597, 7.449], [1.874, 0.763, 8.427], [1.94, 2.366, 6.386], [7.517, 6.428, 9.434], [3.539, 4.777, 17.298], [10.326, 4.081, 6.237], [7.068, 9.426, 5.932], [8.041, 10.284, 8.532], [0.317, 2.795, 8.431], [5.687, 8.228, 9.915], [1.93, 2.69, 12.133], [9.375, 7.399, 7.483], [2.1, 6.208, 7.032], [9.219, 7.242, 5.865], [4.06, 9.236, 6.192], [2.875, 1.327, 7.237], [3.595, 10.293, 12.616], [3.12, 4.274, 8.457], [8.546, 5.795, 5.54], [6.599, 7.09, 10.568], [5.25, 4.296, 14.345], [1.636, 7.568, 6.259], [6.583, 10.002, 12.641], [5.764, 4.244, 8.432], [9.313, 4.59, 14.265], [6.02, 4.358, 10.132], [8.265, 1.59, 6.368], [4.256, 8.224, 9.194], [0.267, 6.491, 10.377], [4.821, 3.283, 10.395], [7.665, 10.076, 10.096], [0.289, 7.352, 5.332], [3.415, 0.221, 6.193], [0.08, 2.453, 15.062], [1.887, 8.36, 12.648], [9.588, 9.929, 8.196], [7.512, 7.831, 11.65], [9.086, 2.169, 12.931], [9.188, 9.767, 12.264], [7.849, 1.303, 7.947], [10.303, 8.498, 8.246], [2.657, 5.803, 8.506], [1.677, 6.062, 9.748], [7.112, 9.356, 7.564], [8.732, 4.411, 6.359], [4.313, 8.902, 7.743], [8.168, 8.371, 5.331], [0.995, 1.742, 9.47], [1.376, 1.181, 12.571], [10.407, 7.944, 9.757], [4.19, 2.051, 7.883], [7.878, 3.098, 5.866], [3.432, 8.115, 16.341], [8.54, 8.727, 18.27], [6.094, 3.707, 19.291], [1.319, 8.87, 16.726], [0.83, 4.329, 23.668], [6.196, 7.271, 18.101], [4.331, 4.33, 23.668], [0.83, 9.578, 23.669], [9.582, 1.92, 21.659], [3.217, 9.491, 14.97], [2.676, 1.671, 15.0], [7.831, 9.577, 23.668], [9.437, 7.48, 19.433], [1.504, 2.619, 16.358], [6.056, 5.686, 19.252], [4.332, 9.578, 23.668], [2.476, 7.012, 19.484], [6.082, 9.895, 21.849], [6.079, 1.922, 21.659], [9.582, 9.895, 21.848], [9.601, 6.292, 17.831], [3.25, 8.661, 18.448], [10.072, 4.501, 18.738], [2.58, 8.428, 23.239], [4.328, 7.138, 23.606], [2.805, 6.242, 17.552], [9.582, 3.178, 23.241], [3.912, 6.654, 15.073], [4.332, 5.763, 22.138], [7.833, 4.328, 23.669], [7.834, 7.136, 23.609], [4.332, 1.888, 23.615], [2.58, 2.234, 19.581], [2.581, 4.647, 21.85], [8.734, 3.045, 18.722], [5.505, 8.784, 15.767], [9.582, 4.642, 21.846], [6.082, 3.178, 23.242], [9.582, 8.427, 23.24], [0.682, 3.004, 19.498], [0.831, 7.136, 23.612], [4.333, 0.516, 22.143], [2.575, 7.174, 21.655], [4.284, 1.112, 19.989], [0.832, 1.887, 23.614], [9.143, 7.906, 15.666], [6.844, 1.38, 15.991], [9.967, 9.677, 16.046], [2.583, 1.925, 21.66], [7.968, 10.238, 15.926], [9.65, 1.47, 19.433], [2.581, 3.18, 23.243], [1.024, 0.594, 20.046], [4.223, 6.041, 20.01], [1.594, 9.915, 18.404], [6.082, 4.645, 21.85], [6.082, 7.171, 21.657], [6.138, 1.812, 19.483], [7.842, 0.756, 20.013], [2.314, 1.287, 17.803], [0.784, 5.827, 19.934], [7.832, 0.513, 22.141], [0.831, 5.765, 22.139], [8.005, 5.937, 19.962], [3.129, 3.833, 18.559], [7.831, 1.886, 23.611], [0.833, 0.515, 22.142], [5.946, 1.141, 17.647], [7.834, 5.762, 22.139], [9.584, 7.17, 21.657], [6.081, 8.428, 23.238], [2.582, 9.899, 21.851], [10.032, 0.841, 12.085], [5.719, 5.736, 11.107], [0.374, 10.241, 14.508], [5.149, 5.006, 17.253], [0.763, 3.657, 12.746], [0.358, 4.306, 16.924], [7.272, 8.098, 16.69], [6.367, 4.688, 15.824], [0.81, 8.36, 19.503], [9.719, 5.926, 15.662], [0.772, 6.68, 14.572], [2.067, 0.172, 14.019], [7.37, 3.213, 16.036], [7.467, 6.142, 15.836], [4.083, 2.754, 14.383], [2.54, 5.871, 12.737], [3.041, 3.942, 15.984], [3.363, 3.127, 12.747], [9.831, 5.26, 9.972], [10.28, 0.457, 17.72], [4.336, 5.922, 13.342], [5.143, 9.805, 13.961]]}, "structure_after_r2SCAN": {"cell_angstrom": [10.5, 10.5, 29.0], "elements": "Si O Si O O O O O O Si O O O O Si Si O Si O Si O O O O Si O Si Si O O Si O O Si Si Si O O O Si O Si O O O Si Si Si Si O O O O O O O O O O O Si Si O O Si O O Si O O O O Hf O O O O O O O O O O O Hf Hf Hf O Hf O O O O O Hf Hf O O Hf O Hf O O O Hf O O O O Hf Hf O O Hf O O O O Hf Hf O O Hf Hf O O Hf O O Hf O O O Hf Hf O O O Hf O Hf O Hf O Ga O O O O O Zr Ga O Zr O Ga O O Ga O O O O O Zr Zr", "tags": "1110101011001010111000011000011000001001101011011110011011100010000111001111212221121112122211122121222212112221222121112112111221111221122122221111111111111111111111", "positions_angstrom": [[3.492, 8.871, 11.904], [10.46, 1.04, 10.377], [1.516, 6.922, 12.992], [9.895, 1.526, 6.26], [5.64, 1.374, 14.491], [2.95, 8.216, 5.537], [4.74, 7.982, 12.537], [3.954, 6.67, 8.962], [7.601, 3.991, 10.354], [10.246, 3.191, 13.753], [7.539, 0.433, 5.491], [5.524, 9.154, 5.462], [0.299, 6.643, 11.986], [8.316, 4.594, 7.903], [7.972, 9.428, 11.595], [4.426, 3.384, 8.785], [3.348, 8.88, 10.296], [8.433, 5.032, 9.4], [2.075, 2.647, 10.418], [0.412, 2.685, 6.802], [1.203, 8.597, 7.449], [1.874, 0.763, 8.427], [1.94, 2.366, 6.386], [7.567, 6.406, 9.404], [3.919, 4.866, 17.083], [10.326, 4.081, 6.237], [7.068, 9.426, 5.932], [8.041, 10.284, 8.532], [0.317, 2.795, 8.431], [5.761, 8.206, 9.854], [2.116, 2.731, 12.047], [9.375, 7.399, 7.483], [2.1, 6.208, 7.032], [9.219, 7.242, 5.865], [4.06, 9.236, 6.192], [2.875, 1.327, 7.237], [3.846, 10.346, 12.514], [3.12, 4.274, 8.457], [8.546, 5.795, 5.54], [6.671, 7.09, 10.53], [5.581, 4.358, 14.142], [1.636, 7.568, 6.259], [6.876, 10.029, 12.631], [5.764, 4.244, 8.432], [9.584, 4.584, 14.246], [6.057, 4.334, 10.106], [8.265, 1.59, 6.368], [4.312, 8.209, 9.169], [0.296, 6.509, 10.392], [4.868, 3.256, 10.382], [7.723, 10.059, 10.095], [0.289, 7.352, 5.332], [3.415, 0.221, 6.193], [0.404, 2.455, 15.074], [2.098, 8.415, 12.6], [9.588, 9.929, 8.196], [7.617, 7.804, 11.606], [9.311, 2.06, 13.081], [9.432, 9.651, 12.161], [7.849, 1.303, 7.947], [10.303, 8.498, 8.246], [2.657, 5.803, 8.506], [1.684, 6.065, 9.742], [7.112, 9.356, 7.564], [8.732, 4.411, 6.359], [4.313, 8.902, 7.743], [8.168, 8.371, 5.331], [1.034, 1.765, 9.471], [1.641, 1.206, 12.479], [10.398, 7.943, 9.758], [4.19, 2.051, 7.883], [7.878, 3.098, 5.866], [3.815, 8.169, 16.206], [8.875, 8.804, 18.148], [6.464, 3.776, 19.112], [1.644, 8.951, 16.58], [1.246, 4.453, 23.495], [6.511, 7.348, 17.919], [4.748, 4.453, 23.495], [1.247, 9.702, 23.496], [9.999, 2.043, 21.486], [3.494, 9.536, 14.854], [2.993, 1.722, 14.887], [8.248, 9.701, 23.495], [9.815, 7.58, 19.277], [1.899, 2.712, 16.267], [6.444, 5.755, 19.067], [4.749, 9.701, 23.495], [2.878, 7.102, 19.323], [6.498, 10.019, 21.676], [6.496, 2.046, 21.486], [9.999, 10.018, 21.675], [9.978, 6.383, 17.692], [3.621, 8.745, 18.291], [10.486, 4.595, 18.592], [2.997, 8.551, 23.066], [4.744, 7.261, 23.433], [3.197, 6.321, 17.396], [9.999, 3.302, 23.068], [4.256, 6.712, 14.932], [4.748, 5.886, 21.965], [8.25, 4.452, 23.496], [8.25, 7.26, 23.436], [4.749, 2.012, 23.443], [2.995, 2.308, 19.405], [2.997, 4.77, 21.677], [9.14, 3.148, 18.556], [5.803, 8.873, 15.64], [9.999, 4.766, 21.673], [6.498, 3.301, 23.069], [9.999, 8.55, 23.067], [1.097, 3.09, 19.317], [1.248, 7.26, 23.44], [4.749, 0.639, 21.97], [2.992, 7.297, 21.482], [4.699, 1.203, 19.814], [1.249, 2.011, 23.441], [9.482, 7.989, 15.567], [7.206, 1.459, 15.774], [10.311, 9.756, 15.901], [3.0, 2.049, 21.488], [8.315, 10.305, 15.812], [10.056, 1.575, 19.261], [2.998, 3.303, 23.07], [1.443, 0.699, 19.883], [4.624, 6.118, 19.84], [1.96, 9.98, 18.242], [6.499, 4.769, 21.678], [6.499, 7.294, 21.484], [6.548, 1.884, 19.292], [8.256, 0.861, 19.847], [2.713, 1.345, 17.65], [1.204, 5.916, 19.772], [8.249, 0.636, 21.968], [1.247, 5.888, 21.966], [8.389, 6.037, 19.796], [3.482, 3.885, 18.309], [8.248, 2.01, 23.438], [1.249, 0.639, 21.969], [6.356, 1.214, 17.457], [8.25, 5.886, 21.966], [10.001, 7.294, 21.484], [6.498, 8.551, 23.066], [2.999, 10.022, 21.678], [10.268, 0.751, 12.181], [5.785, 5.735, 11.076], [0.627, 10.266, 14.278], [5.528, 5.063, 17.058], [0.93, 3.643, 12.695], [0.763, 4.417, 16.787], [7.61, 8.2, 16.541], [6.724, 4.766, 15.598], [1.192, 8.444, 19.352], [10.032, 5.99, 15.564], [1.092, 6.721, 14.52], [2.353, 0.232, 13.919], [7.705, 3.288, 15.876], [7.804, 6.231, 15.691], [4.383, 2.831, 14.234], [2.747, 5.92, 12.613], [3.401, 4.048, 15.76], [3.541, 3.214, 12.659], [9.847, 5.269, 10.039], [10.654, 0.522, 17.588], [4.562, 5.94, 13.181], [5.386, 9.89, 13.857]]}, "run_times": ["melt and quench of 2 cells with the learned potential PET-MAD, 64 runs (166 atoms): 2,154 to 4,766 s each on 4 vCPUs (AMD EPYC, Intel Xeon).", "r²SCAN relaxation, 128 runs (166 atoms): 99 to 749 s each on 16 vCPUs (AMD EPYC, Intel Xeon).", "HSE06 single point, 4 runs (166 atoms): 464 to 892 s each on 16 vCPUs (AMD EPYC, Intel Xeon)."]}